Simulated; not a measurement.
{"step": "As–H + H on an anion → bare As + H₂, in a cell of charge +1", "site": "a dangling bond on As, backed by one As, one Ga and one In", "place": "1.4 Å into the In₀.₅Ga₀.₅As from interface 2, the lower As-terminated (001) face of In₀.₅Ga₀.₅As under Al₂O₃", "stack": "Al₂O₃ on As-terminated In₀.₅Ga₀.₅As(001)", "series": ["H that takes the H off one passivated site (at H108, a dangling bond on As, backed by one As, one Ga and one In) in a stack of Al₂O₃ on As-terminated In₀.₅Ga₀.₅As(001), by that H", "the step X–H + H on an anion → bare X + H₂, in a cell of charge +1 (X is the site's own atom), at the dangling bonds in a stack of Al₂O₃ on As-terminated In₀.₅Ga₀.₅As(001)"], "model": "The clean cell has 247 atoms and is 11.8 × 11.7 Å in the plane. It repeats 20 Å of In₀.₅Ga₀.₅As and 12 Å of amorphous Al₂O₃, with no vacuum. The cell is a periodic stack of 20 Å of In₀.₅Ga₀.₅As(001), at its own r²SCAN lattice in the plane, and 12 Å of amorphous Al₂O₃, of about 3.2 g/cm³. The alloy is ordered, with In and Ga in alternate planes that are normal to the interface. The channel's two faces have 13 As–Al and 4 As–H bonds, and 4 As–As between their own atoms. The film has just enough oxygen to close every shell. The learned potentials NEP89 and PET-MAD melted the film and cooled it over about 110 ps, with restraints that kept the faces' chosen bonds, the layers and a small dipole, and kept it from crystallising. It was chosen from several such quenches for a clean gap and a weak field in the channel, in r²SCAN. r²SCAN made and undid 12 defects in it, to let it settle, and relaxed its atoms and its period. A real interface has many local structures, and this is only one model. Its faces' As was allowed to bond to the film's metal but not to O, which sets a large dipole. Seven As atoms there are threefold. In HSE06 the film's bands, and probably its defects' levels with them, lie 1.7 eV lower against the channel than on a cation-terminated (001) face, and the barrier for electrons is 1.1 eV in place of 2.8. Measured barriers are nearer the latter.", "method": "Plane-wave PAW DFT in our DFT code, with waves that fade out about a cutoff of 510 eV and end at 561, the one k-point (¼, ¼, ¼) and 0.01 eV of Gaussian smearing. A model of springs sketched routes for this step, with its possible partners and the sides from which they meet. PET-MAD and another learned potential followed those, and proposed 7 routes. The meta-GGA r²SCAN took a single point at each one's top, and relaxed the ends of each, with all atoms free in a fixed lattice. It ran a climbing-image nudged elastic band of five inner images on 2 of them, and the one with about the lowest top is given, with a preference for the named bonds and for low ends. The screened hybrid HSE06 then relaxed that route's ends and band again. The values in the double range-separated hybrid HISS are single points on HSE06's structures. A charge's periodic images are removed by this study's own solution of Komsa and Pasquarello's model for layered dielectrics. A band edge is the bulk's in the same functional, lined up by the potential in its layer. Every functional's start, top and end were solved with a search for lower electronic states. This is one step at one site of one model, and another mechanism can be lower. The energies have no vibrations, tunnelling or temperature.", "known_errors": "Against 10 measured activation energies of H₂'s reaction with dangling bonds and of the H's loss, with zero-point terms, HSE06 was 0.35 eV off on average (16% of their size). That missed our marks, but beat predicting no change between like cases. The others' mean misses were: HISS 0.36 eV (17%), r²SCAN 0.39 eV (18%). At the Si and Ge of a channel, its barriers counted from H₂ in the gas were on average 0.33 eV too low (21%), and its energies to free an H atom 0.48 eV too high (18%). Some of the measured barriers count from H₂ dissolved in the oxide, which could move that first error by 0.1 eV (6%) either way. Those are all in Si, SiGe, SiC or SiO₂, and no other material's, passivant's or step's energy was checked. This stack's HSE06 barrier for holes from In₀.₅Ga₀.₅As into amorphous Al₂O₃, as a mean over its interfaces, is 1.17 eV (44%) over one laboratory's measurement. This stack's HSE06 barrier for electrons from the valence edge of In₀.₅Ga₀.₅As into amorphous Al₂O₃, as a mean over its interfaces, is 1.76 eV (52%) under the median of 2 laboratories' measurements. In 162 cases drawn at random, a wider search from another seed found a top over 0.1 eV lower in r²SCAN for 11, by up to 1.05 eV (65% of its barrier). In 124 cases, VASP's r²SCAN barrier on the same structures differed by 0.01 eV on average (0.9%). A site alone was relaxed once from the clean stack's structure, with no search for lower forms. ", "notes": ["In HSE06 and r²SCAN the step between the relaxed ends differs from its name, as As4–As20 also forms.", "In HSE06 the path passes a well of at least 0.38 eV, so it is more than one step, and only one of its tops was climbed.", "In HSE06, HISS and r²SCAN the end has spin or a change of bonds elsewhere in the stack. Its energy then depends on this thin cell, so no barrier or reaction energy uses it."], "conventions": "The reaction energy is the end's less the start's. Each is this route's own local minimum, with the reactants or the products side by side, and their lowest form can lie well under it. Atoms keep their numbers in the clean stack, but for added ones and the site's own H, which follow those, and z runs across the layers. Each near atom is given in one periodic image, so a bond may cross the cell's edge. An IAO charge is an atom's charge in our DFT code's intrinsic atomic orbitals. This thin cell's gap is wider than the bulk's, so it can hold a carrier on atoms that it would leave in a thick layer.", "bonds_in_HSE06": {"broken": ["As8–H248", "As20–In31", "O167–H249"], "formed": ["As4–As20", "Al118–O183", "O167–Al173", "H248–H249"]}, "barrier_eV": {"HSE06": 1.04, "HISS": 1.21, "r²SCAN": 0.87}, "eV over the neutral dangling bond alone, H₂ in the gas and a hole at the valence edge of In₀.₅Ga₀.₅As": {"start": {"HSE06": -0.19, "HISS": -0.34, "r²SCAN": 0.18}, "top": {"HSE06": 0.85, "HISS": 0.87, "r²SCAN": 1.05}}, "agreement_of_the_functionals": {"spread_of_the_barrier": "0.34 eV, or 33% of HSE06's barrier"}, "paths": {"HSE06": {"distance_along_it_angstrom": [0.0, 0.92, 2.4, 3.44, 4.87, 6.63, 7.44], "uncorrected_energy_eV": [0.0, 1.07, 0.33, 0.32, 0.7, 0.11, 0.07], "lengths_angstrom": {"As4–As20": [3.43, 3.44, 3.46, 3.43, 2.96, 2.52, 2.53], "As8–H248": [1.53, 1.86, 2.95, 3.26, 2.71, 2.95, 3.03], "As20–In31": [2.61, 2.61, 2.61, 2.6, 2.97, 3.57, 3.53], "Al118–O183": [2.67, 2.66, 2.62, 2.62, 2.59, 2.06, 1.99], "O167–Al173": [2.97, 2.91, 2.79, 2.73, 2.6, 2.12, 2.02], "O167–H249": [0.98, 1.5, 2.4, 2.84, 3.05, 3.88, 4.47], "H248–H249": [1.54, 0.87, 0.75, 0.75, 0.75, 0.75, 0.75]}}, "r²SCAN": {"distance_along_it_angstrom": [0.0, 0.88, 2.31, 3.43, 4.7, 6.15, 7.53], "uncorrected_energy_eV": [0.0, 0.9, 0.18, 0.21, 0.33, -0.04, -0.11], "lengths_angstrom": {"As4–As20": [3.45, 3.46, 3.47, 3.44, 3.1, 2.57, 2.56], "As8–H248": [1.53, 1.87, 3.0, 3.38, 2.95, 3.05, 3.02], "As20–In31": [2.61, 2.61, 2.61, 2.61, 2.83, 3.33, 3.29], "Al118–O183": [2.69, 2.68, 2.64, 2.65, 2.63, 2.05, 2.02], "O167–Al173": [2.95, 2.89, 2.81, 2.73, 2.59, 2.1, 2.05], "O167–H249": [0.98, 1.48, 2.36, 2.77, 2.95, 3.39, 4.44], "H248–H249": [1.53, 0.88, 0.75, 0.75, 0.75, 0.74, 0.75]}}}, "hydrogen's_vibrations_in_r²SCAN": {"moving_atoms_with_all_others_held": ["H248", "H249"], "harmonic_modes_per_cm": {"start": [481, 600, 755, 1186, 2025, 3226], "top": ["473i", 521, 823, 1118, 1203, 2329], "end": [220, 396, 480, 486, 541, 4219]}, "zero_point_energy_to_add_eV": {"barrier": {"H": -0.141, "D": -0.1}, "reverse_barrier": {"H": -0.022, "D": -0.015}, "reaction_energy": {"H": -0.12, "D": -0.085}}}, "rates": {"about": "Estimates as (kT/h) exp(−barrier/kT), with any zero-point term above, and with no entropy or tunnelling. They are for atoms that already lie as at that end, so the supply of a reactant isn't in them. A barrier under 0.15 eV has none, nor has a path with no top between its ends, or an end that is held or that lies over a dip. The isotope ratio is from the harmonic partition functions of the modes above. An error of 0.1 eV is a factor of 18 at 125 °C, and of 6 at 400 °C.", "forward at 125 °C": {"log10_per_second": {"HSE06": 1.5, "HISS": -0.6, "r²SCAN": 3.7}, "spread_in_decades": 4.3, "rate_over_that_with_D_for_every_moving_H": 3.7}, "forward at 400 °C": {"log10_per_second": {"HSE06": 6.4, "HISS": 5.1, "r²SCAN": 7.7}, "spread_in_decades": 2.6, "rate_over_that_with_D_for_every_moving_H": 2.3}}, "electrons_in_HSE06": {"gap of In₀.₅Ga₀.₅As, eV": 0.52, "start": {"iao_charges": {"H248": -0.05, "H249": 0.37, "As8": 0.09, "O167": -0.77}}, "top": {"iao_charges": {"H248": -0.05, "H249": 0.17, "As8": 0.17, "O167": -0.88}, "localised orbitals over the valence edge of In₀.₅Ga₀.₅As": [{"eV": 1.03, "spin": "both", "filling": 0.0, "largest_shares": {"As8": 0.21, "In29": 0.07, "H248": 0.07, "As23": 0.05}}]}, "end": {"iao_charges": {"H248": 0.01, "H249": 0.0, "As8": -0.14, "O167": -0.9}}}, "ends_in_HSE06": {"start": [{"atom": "H248", "bonds_angstrom": {"As8": 1.53}}, {"atom": "H249", "bonds_angstrom": {"O167": 0.98}}, {"atom": "As8", "bonds_angstrom": {"H248": 1.53, "As7": 2.5, "Ga14": 2.599, "In11": 2.673}, "bond_angles_degrees": [97.1, 102.3, 102.4, 115.1, 117.5, 119.3]}, {"atom": "O167", "bonds_angstrom": {"H249": 0.98, "Al233": 1.797, "Al111": 1.918}, "bond_angles_degrees": [96.7, 99.3, 157.8]}], "end": [{"atom": "H248", "bonds_angstrom": {"H249": 0.753}}, {"atom": "H249", "bonds_angstrom": {"H248": 0.753}}, {"atom": "As8", "bonds_angstrom": {"As7": 2.492, "Ga14": 2.504, "In11": 2.616}, "bond_angles_degrees": [90.1, 104.2, 110.6]}, {"atom": "O167", "bonds_angstrom": {"Al233": 1.766, "Al111": 1.84, "Al173": 2.015}, "bond_angles_degrees": [88.9, 133.9, 135.3]}]}, "near_atoms_in_HSE06_angstrom": {"start": {"H249": [-0.33, -0.05, -0.43], "H248": [0.55, 0.46, 0.73], "O167": [-0.89, -0.37, -1.16], "As8": [-0.13, 0.25, 2.09], "Al111": [-0.79, -2.23, -0.73], "Al233": [-1.65, 1.19, -1.65], "O241": [-0.22, 2.17, -1.21], "O156": [1.07, -2.18, -1.09], "As7": [-1.6, -1.72, 1.65], "Al182": [1.39, 1.89, -1.92], "O136": [1.89, 0.28, -2.59], "Al173": [1.41, -1.44, -2.7], "O205": [-2.74, 2.32, -0.91], "O176": [-2.56, -2.33, -1.53], "In11": [1.96, -0.87, 3.33], "O159": [3.07, 2.18, -1.53], "O149": [-2.14, 1.2, -3.31], "Al118": [2.52, -3.22, -0.56], "Ga14": [-1.23, 2.37, 3.11], "O227": [-0.78, -4.08, -1.15], "O209": [0.22, -1.88, -3.86], "As3": [2.77, -2.93, 1.85], "As1": [3.03, 3.04, 1.57], "Al124": [3.74, 0.61, -2.56], "O131": [4.41, -0.5, -1.26], "Al152": [-4.02, -1.34, -1.87], "O160": [-4.5, 0.21, -1.15], "O183": [2.91, -2.29, -3.03], "As23": [-2.47, 0.74, 4.55], "Al130": [4.15, 3.27, -0.57], "Al218": [5.7, 0.33, -0.34], "As4": [5.57, -0.1, 1.97], "As20": [-5.55, -2.25, 4.53], "In31": [-4.02, -3.72, 6.05]}, "top, those over 0.1 Å from the start": {"H249": [0.0, 0.0, 0.0], "H248": [0.55, 0.18, 0.65], "As8": [-0.46, 0.24, 2.21], "Al111": [-0.8, -2.14, -0.79], "Al233": [-1.59, 1.12, -1.59], "As7": [-1.73, -1.81, 1.65], "In11": [1.83, -0.84, 3.3], "Ga14": [-1.32, 2.56, 3.08], "As23": [-2.35, 0.65, 4.43]}, "end, those over 0.1 Å from the start": {"H249": [3.05, -0.08, 0.61], "H248": [2.9, 0.62, 0.85], "O167": [-0.69, -0.61, -1.78], "As8": [-0.04, 0.46, 1.55], "Al111": [-0.83, -2.19, -0.85], "Al233": [-1.47, 0.97, -1.69], "O156": [0.99, -2.28, -1.1], "As7": [-1.44, -1.6, 1.54], "Al182": [1.47, 1.87, -1.86], "Al173": [1.04, -1.27, -2.56], "O205": [-2.66, 2.06, -0.88], "O176": [-2.63, -2.44, -1.48], "In11": [1.73, -0.74, 3.05], "O159": [3.18, 2.09, -1.46], "Al118": [2.56, -3.17, -0.97], "Ga14": [-1.04, 2.2, 3.05], "O209": [0.43, -2.01, -4.02], "As3": [2.61, -2.87, 1.57], "Al124": [3.76, 0.49, -2.51], "O131": [4.47, -0.62, -1.18], "O160": [-4.52, 0.04, -0.99], "O183": [2.88, -2.35, -2.75], "As23": [-2.41, 0.84, 4.62], "Al130": [4.26, 3.17, -0.48], "Al218": [5.71, 0.16, -0.2], "As4": [5.87, 0.1, 2.27], "As20": [-5.91, -1.8, 3.94], "In31": [-3.82, -3.69, 6.05]}}, "other_routes_in_r²SCAN": ["Its top lies 0.00 eV over the given one's, and in it As8–As23 also forms."], "run_times": ["r²SCAN relaxation in our DFT code (247 atoms): 162 s on 16 vCPUs (AMD EPYC).", "r²SCAN single point with a search for lower states in our DFT code, 5 runs (246 to 248 atoms): 108 to 280 s each on 32 vCPUs (AMD EPYC, Intel Xeon).", "sketches of the reaction's routes from a model of springs: 3 s on 2 vCPUs (AMD EPYC).", "searches for saddles and their ends with a learned potential, and not DFT (248 atoms): 28 s on one shared H100.", "r²SCAN single point in our DFT code, 7 runs (248 atoms): 60 to 170 s each on 16 vCPUs (AMD EPYC, Intel Xeon).", "r²SCAN relaxation of a reaction's end in our DFT code, 15 runs (246 to 248 atoms): 142 to 743 s each on 16 vCPUs (AMD EPYC, Intel Xeon).", "search of the reaction's routes with the learned potential PET-MAD (248 atoms): 1,113 s on 16 vCPUs (AMD EPYC).", "r²SCAN elastic band in our DFT code, 2 runs (248 atoms): 826 to 1,126 s each on 32 vCPUs (AMD EPYC).", "HSE06 relaxation in our DFT code (247 atoms): 280 s on 32 vCPUs (AMD EPYC).", "HSE06 single point with a search for lower states in our DFT code, 2 runs (246 to 247 atoms): 49 to 54 s each on one H200.", "HSE06 relaxation of a reaction's end in our DFT code, 2 runs (248 atoms): 287 to 853 s each on 32 vCPUs (AMD EPYC 9755, Intel Xeon).", "HSE06 elastic band in our DFT code (248 atoms): 270 s on one H100.", "HSE06 single point with a search for lower states in our DFT code, 3 runs (248 atoms): 53 to 54 s each on one H100.", "HSE06 relaxation of a reaction's end in our DFT code (246 atoms): 35 s on one H200.", "HISS single point with a search for lower states in our DFT code, 3 runs (248 atoms): 68 to 71 s each on one H100.", "HISS single point with a search for lower states in our DFT code, 2 runs (246 to 247 atoms): 68 to 81 s each on one H200.", "r²SCAN displacements of hydrogen in our DFT code, 3 runs (248 atoms): 1,197 to 2,928 s each on 16 vCPUs (Intel Xeon)."]}